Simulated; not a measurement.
{"formula": "Rb4Ba2SnP4", "space_group": "Cc", "property": "refractive index and optical absorption", "method": {"name": "r²SCAN+rVV10 by independent particles, moved to HSE06's gap, without excitons, local fields, phonons or spin–orbit coupling", "program": "dft", "known_error": "In our tests on 54 crystals with direct gaps over 1.2 eV, it missed the refractive index measured below the gap by 3% on average, while Abbe numbers were about a quarter too high, and absorption near the edge was often only half the measured."}, "notes": ["The onsets share the error of HSE06's gap. In our tests on 150 semiconductors to which it gave 1 to 4 eV, HSE06 missed the measured gap by 0.3 eV on average, and was up to about 1 eV too narrow in ionic ones."], "caution": "Some of these results are doubtful; see the notes after them.", "values": {"refractive_index_at_long_wavelengths": 2.52, "electronic_permittivity": 6.37, "refractive_index_at_589_nm": 2.88, "refractive_index_at_589_nm_by_polarisation": {"perpendicular to the bc plane": 2.83, "along c": 2.88, "along b": 2.91}, "birefringence_at_long_wavelengths": 0.068, "birefringence_at_589_nm": 0.08, "abbe_number": null, "onset_of_direct_absorption_at_1_per_μm_eV": 1.59, "onset_above_band_gap_eV": 0.19, "onset_of_direct_absorption_at_10_per_μm_eV": 2.42, "direct_absorption_at_589_nm_per_μm": 7.8, "efficiency_of_an_ideal_solar_cell_0.5_μm_thick_by_direct_absorption_percent": 26.6}, "structure": {"cell": {"a": 10.599, "b": 18.192, "c": 7.834, "beta": 93.37}, "sites": [["Rb", "4a", 0, 0.0703, 0], ["Rb", "4a", 0.0174, 0.2638, 0.8472], ["Rb", "4a", 0.0947, 0.4276, 0.5671], ["Rb", "4a", 0.3001, 0.3531, 0.0405], ["Ba", "4a", 0.0995, 0.2344, 0.3407], ["Ba", "4a", 0.3071, 0.0258, 0.3553], ["Sn", "4a", 0.3024, 0.1654, 0.7347], ["P", "4a", 0.1086, 0.0969, 0.602], ["P", "4a", 0.2924, 0.1565, 0.0627], ["P", "4a", 0.3084, 0.2973, 0.6318], ["P", "4a", 0.5024, 0.0974, 0.6519]], "relaxed_in": "r²SCAN+rVV10", "starting_structure": "a guess, made by putting other elements into another crystal's structure, and relaxing or resizing it with learned potentials"}, "ground_state": {"method": "r²SCAN+rVV10", "program": "dft", "energy_above_hull_meV_per_atom": 0, "magnetic_order": "none"}, "notes_on_the_results": {"notes": ["Every transition is moved up by 0.51 eV, which makes the least direct gap 1.39 eV, as in HSE06. That is also its band gap.", "The transition across r²SCAN+rVV10's least direct gap, at Γ, is weak: its Kane energy 2|p|²/m is 0.04 eV, as a mean over polarisations. The first transition at that point whose mean Kane energy is 1 eV or more lies 0.29 eV higher.", "Some polarisation reaches 1 per μm at 1.53 eV, and at 1.69 eV all of them do, a spread of 0.16 eV. The first polarisation lies at 19° from c and the last at 12° from a, 86° apart.", "Up to 8 eV, the mean ε₂, smoothed by 0.1 eV, has a peak of 7.8 at 4.6 eV.", "Light of 589 nm lies above the direct gap, so the index there is the real part of a complex one, which we haven't tested and which can change fast with the wavelength. The mean index rises by 0.0566 from 656 to 486 nm, for an Abbe number of 33.1, which doesn't count, since the crystal absorbs at or near those wavelengths.", "Sunlight (AM1.5G) offers 33.2 mA/cm² above the band gap of 1.39 eV, of which a film 500 nm thick on a mirror, with no reflection at its front, absorbs 26.5. With only the radiative loss of a perfect absorber with that gap, a film's efficiency would be 26.6%.", "The remaining notes are on the crystal's structure and ground state.", "At its size, the gap in r²SCAN+rVV10 is typically 20 to 40% too narrow, by our tests, and can be under half the real one."]}, "run_times": {"this_property": ["HSE06 single point with band energies (22 atoms, 12 k-points, bands at 5 k-points): 42 s on 32 vCPUs (Intel Xeon).", "r²SCAN+rVV10 single point with independent-particle optics (22 atoms, 48 k-points, 12-point k-mesh for the optics, 239 bands, k·p interpolation between the k-points): 2.8 min on 16 vCPUs (Intel Xeon).", "r²SCAN+rVV10 single point with independent-particle optics (22 atoms, 48 k-points, 1 k-point for the optics, 57 empty bands): 38 s on 16 vCPUs (AMD EPYC).", "Together these used 78 vCPU-minutes."]}}